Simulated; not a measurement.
{"formula": "EuRhSi3", "space_group": "I4mm", "property": "surface energy and work function", "of": {"face": "(1 0 1)", "terminations": ["half a plane of Eu, with Si at 1.01 Å beneath it as cut", "half a plane of Eu, with Si at 0.92 Å beneath it as cut"]}, "method": {"name": "r²SCAN on a slab", "program": "dft", "known_error": "In our r²SCAN tests on four faces of Fe and Ni, work functions were 0.25 to 1.0 eV too low, and Fe's mean surface energy matched measurement; other magnets' are untested."}, "notes": ["The slab was started in the crystal's magnetic order, and no other was tried at the face.", "The surface stress is rough: in our test on one face of a metal, it went from 0.8 to 1.9 N/m with the mesh and the thickness.", "The moments are sizes, for each element's outermost atoms, however deep those lie. Each is within a sphere whose radius is about 0.4 of its atom's shortest bond, so a change in that bond at the face changes the value by that alone.", "The cut leaves half of one plane on each side, and a face that ends in a whole plane can have very different values.", "The cut breaks 26.6 Eu–Si (3.09 to 3.33 Å), 11.1 Eu–Rh (3.33 to 3.43 Å), 4.4 Rh–Si (2.36 Å) and 4.4 Si–Si (2.58 Å) bonds per nm², for the two new faces together.", "The slab's two sides differ, so its energy and stress are their means, and any pair of numbers is in the order of the terminations.", "The slab is bare and stoichiometric. A learned potential (PET-OMat) chose its cut and starting positions, from which r²SCAN relaxed it, with its middle held. A reconstruction may have been missed, and no other thickness was tried.", "The remaining notes are on the crystal's structure and ground state.", "r²SCAN puts Eu's filled 4f levels too high, which narrows the gap of a compound of divalent Eu or closes it, and its volume can be 5% too small. It also binds trivalent Eu too weakly, by about 0.6 eV for each Eu atom beyond its usual error, in our test against measurement.", "r²SCAN can choose the wrong magnetic order in a metal."], "values": {"mean_surface_energy_J_per_m2": 1.36, "work_function_eV": [3.09, 3.22], "mean_tensile_surface_stress_averaged_over_directions_N_per_m": 1.6, "outer_atoms_move_out_from_slab_middle_A": [{"Eu": -0.21}, {"Eu": -0.14}], "moment_within_spheres_of_topmost_atoms_μB": [{"Eu": 6.85}, {"Eu": 6.8}], "their_moment_within_spheres_in_the_crystal_μB": [{"Eu": 6.66}, {"Eu": 6.66}]}, "structure": {"cell": {"a": 4.2, "c": 9.883}, "sites": [["Eu", "2a", 0, 0, 0], ["Rh", "2a", 0, 0, 0.347], ["Si", "2a", 0, 0, 0.5869], ["Si", "4b", 0, 0.5, 0.2382]], "relaxed_in": "r²SCAN", "starting_structure": "a calculated one from the Materials Project", "slab": {"atoms": 30, "thickness_A": 11.6, "surface_cell": {"a": 4.2, "b": 10.74, "gamma": 90.0}}}, "ground_state": {"method": "r²SCAN", "program": "dft", "energy_above_hull_meV_per_atom": 0, "magnetic_order": "antiferromagnetic"}, "notes_on_the_results": {"notes": ["Another cut of this face gives 1.35 J/m², as the mean of its two sides."]}, "run_times": {"this_property": ["The learned potential PET-OMat, first guess at the structure, which DFT may not use (10 atoms): 10 s on 4 vCPUs (AMD EPYC).", "The learned potential PET-OMat, screening and relaxations of candidate slabs, 3 runs (at most 96 atoms): from 25 s (1 face) to 3.1 min (12 faces) on 16 vCPUs, summing to 4.8 min.", "r²SCAN relaxation in a fixed cell, 4 runs (spin-polarised, cell with vacuum): from 54 s (20 atoms, 81 k-points, 4 steps) to 4.0 min (30 atoms, 36 k-points, 5 steps) on 16 vCPUs (Intel Xeon), summing to 9.8 min.", "r²SCAN single point, 7 runs (spin-polarised): from 27 s (10 atoms, 1,183 k-points) to 6.2 min (30 atoms, 78 k-points, cell with vacuum) on 16 vCPUs (Intel Xeon), summing to 14 min.", "Together these used 7.8 vCPU-hours.", "These runs were for 4 cuts of its faces together."]}}